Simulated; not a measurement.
{"formula": "YNiAl4", "space_group": "Cmcm", "property": "surface energy and work function", "of": {"face": "(1 1 2)", "termination": "Al, with Ni at 0.18 Å beneath it as cut"}, "method": {"name": "r²SCAN on a slab", "program": "dft", "known_error": "In our r²SCAN tests, work functions were 0.2 eV too low on average and up to 0.7 (37 faces of 16 crystals), and five elements' mean surface energies within 21% of measurement; compounds' are untested."}, "notes": ["The slab has no spin, so any moment that Ni would take up at the face is left out.", "The surface stress is rough: in our test on one face of a metal, it went from 0.8 to 1.9 N/m with the mesh and the thickness.", "The cut breaks 17.2 Al–Al (2.59 to 3.29 Å), 17.2 Y–Al (3.05 to 3.35 Å), 7.4 Ni–Al (2.38 to 2.47 Å) and 2.5 Y–Ni (3.14 Å) bonds per nm², for the two new faces together.", "The slab is bare and stoichiometric. A learned potential (PET-OMat) chose its cut and starting positions, from which r²SCAN relaxed it. A reconstruction may have been missed, and no other thickness was tried."], "structure": {"cell": {"a": 4.042, "b": 15.369, "c": 6.586}, "sites": [["Y", "4c", 0, 0.3824, 0.25], ["Ni", "4c", 0, 0.7264, 0.25], ["Al", "4a", 0, 0, 0], ["Al", "4c", 0, 0.5772, 0.25], ["Al", "8f", 0, 0.1897, 0.0534]], "relaxed_in": "r²SCAN", "starting_structure": "a calculated one from the Materials Project", "slab": {"atoms": 60, "thickness_A": 12.6, "surface_cell": {"a": 7.95, "b": 10.43, "gamma": 101.4}}}, "values": {"surface_energy_J_per_m2": 1.4, "work_function_eV": 4.25, "tensile_surface_stress_averaged_over_directions_N_per_m": 1.4, "outer_atoms_move_out_from_slab_middle_A": {"Al": -0.05}}, "ground_state": {"method": "r²SCAN", "program": "dft", "energy_above_hull_meV_per_atom": 0, "magnetic_order": "none"}, "run_times": {"this_property": ["The learned potential PET-OMat, first guess at the structure, which DFT may not use (12 atoms): 9 s on 4 vCPUs (Intel Xeon).", "The learned potential PET-OMat, screening and relaxations of candidate slabs, 3 runs (at most 112 atoms): from 31 s (1 face) to 5.0 min (14 faces) on 16 vCPUs, summing to 6.5 min.", "r²SCAN relaxation in a fixed cell, 4 runs (cell with vacuum): from 24 s (24 atoms, 54 k-points, 4 steps) to 1.8 min (72 atoms, 18 k-points, 4 steps) on 16 vCPUs (AMD EPYC), summing to 3.9 min.", "r²SCAN single point, 8 runs: from 18 s (12 atoms, 1,134 k-points) to 65 s (72 atoms, 36 k-points, cell with vacuum) on 16 vCPUs (AMD EPYC), summing to 5.7 min.", "Together these used 4.3 vCPU-hours.", "These runs were for 4 cuts of its faces together."]}}